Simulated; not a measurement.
{"formula": "Zn5In2Te8", "space_group": "I-4m2", "property": "piezoelectric response", "method": {"name": "r²SCAN+rVV10, from the Berry phases and stresses of strained cells, the Born charges and the vibrations at Γ, at 0 K, with the response to a field in r²SCAN", "program": "dft", "known_error": "In our tests of r²SCAN on three crystals like wurtzite, d₃₃ was 2 to 20% from the measured one, and a soft crystal's coefficients, or those whose electrons' and atoms' parts largely cancel, can be much further off."}, "notes": ["The coefficients are the independent ones of one domain, in Voigt's notation, with x along a and y in the plane of a and b. e is for a held strain, and d for a free crystal. Both change sign in the inverted crystal.", "The values leave out spin–orbit coupling.", "The remaining notes are on the crystal's structure and ground state.", "Without spin–orbit coupling, a narrow gap in r²SCAN+rVV10 of a compound of Sb, Te, Hg or Tl can be too wide as well as too narrow.", "With spin–orbit coupling a gap in r²SCAN+rVV10 is usually too narrow, so it needn't be nearer the real one than the gap without."], "caution": "Some of these results are doubtful; see the notes after them.", "structure": {"cell": {"a": 8.651, "c": 12.271}, "sites": [["Zn", "2a", 0, 0, 0], ["Zn", "8h", 0.2364, 0.7364, 0.25], ["In", "4f", 0, 0.5, 0.0122], ["Te", "8i", 0.2212, 0, 0.6216], ["Te", "8i", 0.243, 0, 0.1309]], "relaxed_in": "r²SCAN+rVV10", "starting_structure": "a calculated one, made by putting other elements into a structure from the Materials Project or the Crystallography Open Database and relaxing it with the learned potential PET-OMat"}, "values": {"largest_longitudinal_e_C_per_m2": 0.0, "largest_longitudinal_d_pC_per_N": 0.0, "largest_shear_d_pC_per_N": 0.6, "size_of_hydrostatic_d_pC_per_N": 0.0, "largest_longitudinal_g_mV_m_per_N": 0.4, "largest_thickness_coupling_k2_percent": 0.0, "largest_shear_thickness_coupling_k2_percent": 0.0, "largest_clamped_film_e31f_C_per_m2": 0.02, "largest_harvesting_figure_GPa": 0.0, "e_C_per_m2": {"e15": 0.01, "e31": -0.02}, "d_pC_per_N": {"d15": 0.2, "d31": -0.3}, "elastic_constants_GPa": {"C11": 75.5, "C12": 17.1, "C13": 32.6, "C33": 58.9, "C44": 28.5, "C66": 13.2}}, "ground_state": {"method": "r²SCAN+rVV10", "program": "dft", "energy_above_hull_meV_per_atom": 10, "magnetic_order": "none"}, "notes_on_the_results": {"notes": ["The longitudinal e is largest in size along (x, y, z) = (0.82, 0.00, 0.58), at 0.00 C/m². Of that, −0.66 comes from the electrons with the atoms held, and +0.66 from the atoms' shifts.", "A plate's most nearly longitudinal thickness vibration has a coupling k² of under 0.1%, however the plate is cut. A shear thickness vibration's k² is under 0.1% in any cut.", "In a film that its substrate holds in the plane, the transverse coefficient e₃₁,f, which is the charge on its faces for a stretch in the plane, is up to 0.02 C/m² in size, with the film's normal along c. The harvesting figure e₃₁,f²/ε is under 0.1 GPa.", "In size, the largest longitudinal d is 0.0 pC/N, along (x, y, z) = (0.82, 0.00, 0.58). The largest voltage coefficient g of a plate with electrodes on its faces, which is d over the free crystal's permittivity, both along its normal, is 0.4 mV m/N, along (x, y, z) = (0.82, 0.00, 0.58). The largest shear coefficient of any cut is 0.6 pC/N in size, with the field along c, and the shear in the plane normal to the field. The crystal isn't polar, so an equal pressure on all sides gives no polarisation.", "No total e here reaches 0.1 C/m², and two programs' values can differ by 0.02 C/m², so e and the figures that follow from it are rough."]}, "run_times": {"this_property": ["r²SCAN+rVV10 finite-difference Γ-point phonons with their ground state (15 atoms, 75 k-points): 3.5 min on 16 vCPUs (AMD EPYC).", "r²SCAN DFPT permittivity and Born charges with their ground state (15 atoms, 75 k-points, further k-points of its own for the field's response): 91 s on 16 vCPUs (AMD EPYC).", "r²SCAN+rVV10 single point with Berry-phase polarisation, 3 runs (15 atoms, 4×4×4 k-mesh): 32 to 50 s each on 4 vCPUs (AMD EPYC), summing to 2.0 min.", "r²SCAN+rVV10 single point with Berry-phase polarisation, 2 runs (15 atoms, 4×4×4 k-mesh): 10 to 17 s each on 16 vCPUs (AMD EPYC).", "Together these used 95 vCPU-minutes."]}}